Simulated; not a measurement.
{"formula": "CaZnVF6", "space_group": "P-31c", "property": "magnetic ground state among collinear orders", "method": {"name": "r²SCAN+U (U = 1 eV on V)", "program": "dft", "known_error": "On oxides and halides with a U in our tests, it told rightly whether a magnet has a net moment or is an antiferromagnet in 158 of 184, missed measured ordered moments by 0.3 μB on average, and gave an order to 10 of 11 that really have none. Its competing phases and elements may have used any of our builds. Put on one zero, their energies agreed within 0.13 meV per atom in nine of ten, but about one magnetic run in fifty ended in another state."}, "notes": ["The moments are spins alone, and a site's is that within a sphere whose radius is about 0.4 of its atom's shortest bond.", "In our tests on five chlorides and bromides, the gap in r²SCAN with a U was up to 1.5 eV too narrow. We have tested no fluoride, whose gap may be several eV too narrow."], "caution": "Some of these results are doubtful; see the notes after them.", "values": {"magnetic_order": "ferromagnetic", "kind_of_order_is_decided_in_this_method": false, "net_moment_μB_per_formula_unit": 3.0, "magnetisation_T": 0.29, "site_moments_μB": {"V": 2.28}, "list_of_orders": [{"order": "spins opposed in 2/3 of the V–V pairs at 5.33 Å and 2/3 at 5.74 Å", "energy_meV_per_magnetic_atom": -0.1}, {"order": "spins opposed in 2/3 of the V–V pairs at 5.33 Å and half at 5.74 Å", "energy_meV_per_magnetic_atom": 0.0}, {"order": "spins opposed in none of the V–V pairs at 5.33 Å and all at 5.74 Å", "energy_meV_per_magnetic_atom": 0.0}, {"order": "spins opposed in 2/3 of the V–V pairs at 5.33 Å and 1/3 at 5.74 Å", "energy_meV_per_magnetic_atom": 0.0}, {"order": "parallel spins", "energy_meV_per_magnetic_atom": 0}]}, "structure": {"cell": {"a": 5.331, "c": 9.693}, "sites": [["Ca", "2b", 0, 0, 0], ["Zn", "2c", "1/3", "2/3", 0.25], ["V", "2d", "2/3", "1/3", 0.25], ["F", "12i", 0.0074, 0.3512, 0.1367]], "relaxed_in": "r²SCAN+U (U = 1 eV on V)", "starting_structure": "a calculated one from the Alexandria database"}, "ground_state": {"method": "r²SCAN+U", "program": "dft", "energy_above_hull_meV_per_atom": 27}, "notes_on_the_results": {"notes": ["By their coarse meshes of k-points, the list's energies can be several meV off.", "The lowest orders that were compared lie within 1 meV per magnetic atom of each other, so in this method the crystal would order only below about 10 K, if at all, unless other pairs of spins couple more strongly.", "The magnetic order is undecided, since the lowest states are too close to rank with confidence. One of them has opposed spins and no net moment, and the values are for another.", "This is the lowest state found from seven collinear starts. The list's distances and energies, per V, are from rougher runs with fewer k-points, on the structure relaxed from parallel spins. The differences below zero are too small for those runs to tell, and the lowest had no final run. The gap depends on the order: in r²SCAN+U and on the same k-points, another state, with opposed spins and no net moment, has a gap that is 0.09 eV wider. The list leaves out further states, from 0.0 up."]}}